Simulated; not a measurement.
{"formula": "Y3RuSn2", "space_group": "Pnma", "property": "orbital make-up of the electronic states", "method": {"name": "r²SCAN, with Löwdin's projections of the states", "program": "our DFT code", "known_error": "In our tests on 61 crystals, our DFT code and VASP agreed within 0.05 eV on a centre and 1 point on a share nine times in ten, but another choice of orbitals often changes a share by 10 to 60% of itself, and typically moves a centre by 0.1 eV, or by 0.3 for an early metal's d and 0.7 for a metal's p."}, "notes": ["Our DFT code projects the states on free atoms' orbitals, made orthogonal by Löwdin's method, and our own script averages over energy, so counts and shares are approximate.", "A shell's centre is the mean energy of the middle 80% of its filled states, over all its element's atoms, and its marks are the means around their 10% and 90% points. Its count includes its share of the bonds, so a formally empty shell has one too.", "Energies are from the Fermi level, and states are counted down to −12 eV, or −17 for Y 4d, Sn 5s and Sn 5p. A shell may have gaps between its marks, so its centre is a mean and needn't be a level. Weight in a distant band can pull a mark far out, and the centre too.", "Densities of states are of both spins, and are converged to about 5%, except beside narrow peaks and in dips. Those at the Fermi level are averaged over about 0.1 eV, so beside a steep edge they take in its tail.", "The rest of the states lies in shells that aren't named, such as most elements' outer s, or in no orbital, as between the atoms. Most metals' empty p shells aren't projected on, so their neighbours' counts and shares take in part of that weight.", "The d shell of Y is wide enough to take in part of the neighbours' states, so its weight in the filled states and at the Fermi level can be too high.", "These states are calculated without spin–orbit coupling, which would split Sn 5p."], "values": {"filled_shells": {"Y 4d": {"electrons_per_atom": 2.0, "centre_eV": -1.77, "lower_mark_eV": -5.4, "upper_mark_eV": -0.3}, "Ru 4d": {"electrons_per_atom": 7.5, "centre_eV": -1.79, "lower_mark_eV": -3.0, "upper_mark_eV": -0.6}, "Sn 5s": {"electrons_per_atom": 1.3, "centre_eV": -7.48, "lower_mark_eV": -8.1, "upper_mark_eV": -5.3}, "Sn 5p": {"electrons_per_atom": 3.1, "centre_eV": -2.09, "lower_mark_eV": -3.6, "upper_mark_eV": -0.4}}, "states_at_the_fermi_level_per_eV_per_atom": 0.64, "mean_states_per_eV_per_atom_in_ranges_from_the_fermi_level": {"−1.5 to 0 eV": 0.86, "−0.3 to 0 eV": 0.73, "0 to 0.3 eV": 0.52, "0 to 1.5 eV": 0.61}, "shares_at_the_fermi_level_percent": {"Y 4d": 40, "Sn 5p": 27, "Ru 4d": 25, "Sn 5s": 1, "the rest": 7}, "states_at_the_fermi_level_per_eV_per_atom_of_its_element": {"Y 4d": 0.51, "Ru 4d": 0.97, "Sn 5s": 0.01, "Sn 5p": 0.51}}, "structure": {"cell": {"a": 12.387, "b": 4.357, "c": 11.61}, "sites": [["Y", "4c", 0.0547, 0.25, 0.1307], ["Y", "4c", 0.2423, 0.25, 0.7888], ["Y", "4c", 0.3791, 0.25, 0.0464], ["Ru", "4c", 0.1278, 0.25, 0.3682], ["Sn", "4c", 0.0018, 0.25, 0.6906], ["Sn", "4c", 0.3118, 0.25, 0.4948]], "relaxed_in": "r²SCAN", "starting_structure": "a calculated one from the Alexandria database"}, "ground_state": {"method": "r²SCAN", "program": "our DFT code", "energy_above_hull_meV_per_atom": 34, "magnetic_order": "none"}, "notes_on_the_results": {"notes": ["Within 1.5 eV of the Fermi level the density of states, per eV and atom and averaged over about 0.1 eV, is highest (1.04) at −0.60 eV. Within 1.5 eV of the Fermi level it is lowest (0.47) at +0.15 eV."]}, "run_times": {"this_property": ["Our DFT code, r²SCAN single point with density of states (24 atoms, 72 k-points, 540-point k-mesh for the density of states): 2.8 min on 16 vCPUs (Intel Xeon)."]}}